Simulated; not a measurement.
{"formula": "Sr3Mg8Zn3", "space_group": "Immm", "property": "optical response and colour of a metal", "method": {"name": "r²SCAN", "program": "dft", "known_error": "In our tests on 21 metals, its reflectance near 633 nm missed the measured one by 4 percentage points in the median, but by 19 to 28 in copper, TiN and AuAl₂, and in an earlier test by 38 in VN."}, "notes": ["The spectrum is that of independent particles, without local fields or spin–orbit coupling. The free electrons' damping isn't calculated, but taken as 0.1 eV. The transitions between bands are smeared by 0.1 eV, and their lifetimes, which would smooth peaks and dips, are left out.", "A reflectance is a flat surface's at normal incidence, and the colour is that of its mirror reflection in daylight. They and ε are means over polarisations. The film is free-standing and has that mean ε, and the sunlight is AM1.5G. The sphere is far smaller than the wavelength, and a value for a range is a mean over photon energy.", "The lowest plasmon is taken as the first energy at which ε₁ rises through zero with an ε₂ under 2, or under 5 if that zero is sharp. The strongest peak of energy loss can lie far higher. Over 8 eV ε₁ often grazes zero, so the plasmon can be many eV wide, and another zero could have counted. Its energy hasn't been tested against measurement."], "values": {"unscreened_plasma_energy_of_free_electrons_eV": 4.11, "least_unscreened_plasma_energy_over_polarisations_eV": 3.54, "polarisation_of_plasmon_and_onset": "along c", "lowest_plasmon_eV": 9.96, "interband_onset_eV": null, "reflectance_percent": {"450 nm": 68, "550 nm": 74, "633 nm": 74, "650 nm": 74}, "permittivity_at_633_nm": {"ε1": -16, "ε2": 14}, "interband_ε2": {"0.5 eV": 85, "0.75 eV": 64, "1 eV": 46, "1.25 eV": 29, "1.5 eV": 22, "2 eV": 13, "3 eV": 5.6, "5 eV": 2.1}, "plasmonic_quality_−ε1/ε2_at_633_nm": 1.2, "colour_CIELAB": {"L*": 89, "a*": -1, "b*": 4, "C*": 4}, "sunlight_absorbed_by_an_opaque_piece_percent": 26, "daylight_through_a_10_nm_film_percent": 32, "width_of_hyperbolic_range_eV": 0.0, "absorption_of_a_small_sphere_in_water_um2_per_um3": {"400 to 700 nm": 22, "700 to 1350 nm": 3.7}, "mean_interband_ε2_from_800_to_2500_nm": 47}, "structure": {"cell": {"a": 4.853, "b": 10.965, "c": 14.17}, "sites": [["Sr", "2a", 0, 0, 0], ["Sr", "4i", 0, 0, 0.3325], ["Mg", "8l", 0, 0.2865, 0.1043], ["Mg", "8l", 0, 0.3474, 0.3182], ["Zn", "2d", 0.5, 0, 0.5], ["Zn", "4h", 0, 0.2462, 0.5]], "relaxed_in": "r²SCAN", "starting_structure": "a calculated one from the Alexandria database"}, "ground_state": {"method": "r²SCAN", "program": "dft", "energy_above_hull_meV_per_atom": 71, "magnetic_order": "none"}, "notes_on_the_results": {"notes": ["The free electrons' plasma energy is 4.11 eV (4.3 along a, 3.5 along b and 4.4 along c). The plasmon is given for light polarised along c, where the crystal conducts best. With the transitions between bands, the lowest plasmon lies at 9.96 eV, where that polarisation's ε₁ rises through zero and ε₂, with the free electrons' part, is 0.25.", "For light polarised along c, the ε₂ of the transitions between bands is already over 1 at 0.3 eV, the lowest energy that is looked at, so no onset is given. A clear window, in which it stays under 1 just above the plasmon, is looked for only where the plasmon lies under 5 eV.", "At 633 nm, depending on the polarisation, it reflects 75% along a, 71% along b and 77% along c, a contrast of 6 points.", "The absorption of a small sphere of it in water has no strong, clear peak between 0.5 and 5 eV, but rises to 216 μm² per μm³ by 5 eV. The sphere's plasmon needs ε₁ near −3.5 and a small ε₂."]}, "run_times": {"this_property": ["r²SCAN single point with independent-particle optics (14 atoms, 160 k-points, 80-point k-mesh for the optics, 193 bands, k·p interpolation between the k-points): 2.0 min on 4 vCPUs (AMD EPYC)."]}}